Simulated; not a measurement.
{"material": "amorphous Si₃₄Ge₃₃Se₃₃", "family": "infrared chalcogenide glasses", "design": {"base": "Se", "second": "Ge", "second_percent": 33, "third": "Si", "third_percent": 34, "fourth": null, "fourth_percent": 0}, "nominal_atomic_percent": {"Ge": 33.0, "Se": 33.0, "Si": 34.0}, "method": "A learned potential (a NEP) cooled 6 melts of about 100 atoms (starting temperature 1200 K) at 0.7 K/ps, under 0.3 GPa, and another, PET-MAD, annealed them. r²SCAN+rVV10 then relaxed each glass's atoms and volume at 0 K. The melts were cooled under a load, which was chosen to bring six trial glasses near their measured densities. So fast a quench leaves more disorder than a real glass has, and the composition may really crystallise or unmix. VASP then calculated the cells in r²SCAN+rVV10 at one k-point, without spin. A cell counts as relaxed if no force is over 0.15 eV/Å. A learned potential proposes how the ions follow a strain or a field, and directions in which it slides are pinned. That can leave one cell's modulus a fifth too high. The moduli are Voigt's averages, an upper bound. Neighbours are counted within 0.4 Å of the sum of their covalent radii but not across four-membered rings, and their means are over the atoms. The mean bond length averages each kind of bond's median. The formation energy is from the elements' crystals and molecules, whose runs had their own cutoff and k-meshes, with no correction. The electrons' responses are plain r²SCAN's. The spectrum is of independent electrons on a finer mesh, with the empty bands raised by HSE06's shift. Tauc's line is fitted where α is 100,000 to 400,000 per cm. The index is at 1550 nm, from that spectrum alone. The index leaves out the defects' absorption, below the Tauc gap or under 0.25 eV in r²SCAN. A nearly gapless cell's index can be a fifth from the others'.", "check_against_measurements": {"summary": "Against measurements on chalcogenide films and glasses, this method's mean error, and its root-mean-square error in a change, were: density 3% low and 4% (32 cases, and 1 with no value); Young's modulus 14% low and 20% (32 cases); index 7% high and 11% (18 cases); dielectric constant κ 4% high and 24% (8 cases, and 2 with no value); Tauc gap 22% low and 29% (27 cases). Over amorphous materials of all sorts, they were 1% high and 2% for 50 bond lengths, and 1% high and 13% for 53 coordination numbers. Between like materials the Tauc gap did no better than predicting no change. There were too few cases to judge dielectric constant κ. No formation energy or thermal conductivity was compared.", "properties": {"density": {"bar": "met", "least_change_taken_as_resolved": "10%"}, "Young's modulus": {"bar": "missed, with an error in a change of 20%, against a bar of 13% and 44% for predicting no change", "least_change_taken_as_resolved": "22%"}, "refractive index": {"bar": "missed, with an error in a change of 11%, against a bar of 3.5% and 22% for predicting no change", "least_change_taken_as_resolved": "13%"}, "mean bond length": {"bar": "missed, with an error in a change of 2.7% among films, against a bar of 2% and 22% for predicting no change", "least_change_taken_as_resolved": "4%"}, "mean coordination number": {"bar": "missed, with an error in a change of 13% (15% among films), against a bar of 10% and 69% for predicting no change", "least_change_taken_as_resolved": "17%"}}, "failed": {"Tauc gap, between like materials": "an error in a change of 29%, against a bar of 9% and 24% for predicting no change"}}, "remarks": ["Tauc's line is fitted to the cells' mean r²SCAN spectrum of independent electrons, raised by that much, where α is 100,000 to 400,000 cm⁻¹."], "density_g_per_cm3": {"mean": 3.982, "standard_error": 0.025, "cells": 6}, "youngs_modulus_gpa": {"mean": 51.813, "standard_error": 1.284, "cells": 6}, "refractive_index": {"mean": 3.383, "standard_error": 0.031, "cells": 4}, "static_dielectric_constant": {"mean": 13.124, "standard_error": 0.354, "cells": 3}, "tauc_gap_ev": {"mean": 1.119, "standard_error": 0.074, "cells": 4}, "mean_coordination": {"mean": 3.327, "standard_error": 0.007, "cells": 6}, "mean_bond_length_angstrom": {"mean": 2.396, "standard_error": 0.002, "cells": 6}, "formation_energy_ev_per_atom": {"mean": -0.048, "standard_error": 0.004, "cells": 6}, "reuss_lower_bound_on_youngs_modulus_gpa": 49.754, "neighbours": {"Ge": {"Ge": {"number": 1.768, "median_distance_angstrom": 2.493}, "Se": {"number": 0.833, "median_distance_angstrom": 2.443}, "Si": {"number": 1.217, "median_distance_angstrom": 2.416}}, "Se": {"Ge": {"number": 0.833, "median_distance_angstrom": 2.443}, "Si": {"number": 1.313, "median_distance_angstrom": 2.306}}, "Si": {"Ge": {"number": 1.181, "median_distance_angstrom": 2.416}, "Se": {"number": 1.275, "median_distance_angstrom": 2.306}, "Si": {"number": 1.539, "median_distance_angstrom": 2.353}}}, "spectrum": {"note": "Near and below the gap it includes the defect states that so fast a quench leaves.", "photon_energy_ev": [0.1, 0.6, 1.1, 1.6, 2.1, 2.6, 3.1, 3.6, 4.1], "epsilon_2": [0.0, 0.356, 2.376, 2.779, 5.216, 7.147, 9.613, 11.332, 13.028]}, "notes_on_the_results": {"remarks": ["Cell 3 gave no response to a field. Its ε∞ was very uneven or far too large, as a level in the gap can make it, and is left out.", "HSE06's highest filled and lowest empty levels at Γ, which may be a defect's, lie 1.12, 1.02, 0.79, 0.83 eV apart in the cells. It puts the six levels on each side of the gap 0.38 eV further apart, on average, than r²SCAN does.", "The cells' own indices are 3.322, 3.412, 3.342, 3.455, and those cells' mean density is 3.981 g/cm³."]}, "run_times": ["melt and quench on a learned NEP in LAMMPS, and an anneal on PET-MAD-S 1.6, 6 runs (100 atoms): 849 to 1,333 s each on 4 vCPUs (AMD EPYC, Intel Xeon).", "r²SCAN+rVV10 relaxation in VASP, 6 runs (100 atoms): 274 to 587 s each on 16 vCPUs (AMD EPYC, Intel Xeon).", "r²SCAN response to a field in VASP, 4 runs (100 atoms): 1,047 to 2,305 s each on 16 vCPUs (AMD EPYC, Intel Xeon).", "r²SCAN+rVV10 force constants in VASP, 4 runs (100 atoms): 359 to 502 s each on 16 vCPUs (AMD EPYC, Intel Xeon).", "r²SCAN+rVV10 elastic constants in VASP, 6 runs (100 atoms): 547 to 1,816 s each on 16 vCPUs (AMD EPYC, Intel Xeon).", "HSE06 levels in VASP, 4 runs (100 atoms): 118 to 174 s each on 16 vCPUs (AMD EPYC).", "r²SCAN optical spectrum in VASP, 4 runs (100 atoms): 306 to 926 s each on 16 vCPUs (AMD EPYC, Intel Xeon)."]}